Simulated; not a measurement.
{"formula": "YTaIr", "space_group": "Imma", "property": "electric field gradients and quadrupole couplings", "method": {"name": "r²SCAN", "program": "dft", "known_error": "These runs use's own PAW data, which differ from the ground state's."}, "notes": ["The gradients are for atoms at rest. Vzz is the tensor's principal value of largest size. A coupling is the size of eQVzz/h, for the isotope's tabulated quadrupole moment Q (Stone, IAEA, INDC(NDS)-0833, 2021).", "Spin–orbit coupling is left out, which can move the gradients at and beside Ta and Ir. In our tests it moved some heavy elements' by next to nothing, and Bi's in Bi₂Se₃ by over half."], "caution": "Some of these results are doubtful; see the notes after them.", "values": {"sites": {"Y": {"Vzz_1e21_V_per_m2": 6.28, "asymmetry": 0.36}, "Ta": {"Vzz_1e21_V_per_m2": 23.4, "asymmetry": 0.89, "isotope": "181Ta", "quadrupole_coupling_size_MHz": 1791, "highest_NQR_line_MHz": 351}, "Ir": {"Vzz_1e21_V_per_m2": -8.72, "asymmetry": 0.53, "Vzz_axis": "along b (towards a neighbouring Ir)", "isotope": "191Ir", "quadrupole_coupling_size_MHz": 172, "highest_NQR_line_MHz": 89.9}}}, "structure": {"cell": {"a": 5.552, "b": 5.775, "c": 7.389}, "sites": [["Y", "4e", 0, 0.25, 0.634], ["Ta", "4c", 0.25, 0.25, 0.25], ["Ir", "4a", 0, 0, 0]], "relaxed_in": "r²SCAN", "starting_structure": "a calculated one from the Open Quantum Materials Database"}, "ground_state": {"method": "r²SCAN", "program": "dft", "energy_above_hull_meV_per_atom": 95, "magnetic_order": "none"}, "notes_on_the_results": {"notes": ["By Löwdin's projections in the DFT code, Ir's d orbitals hold 7.92 electrons, and dxy + dx²−y² − (dxz + dyz)/2 − dz² is +0.07, with z along the axis of Vzz. These counts move charge from anions to cations, so they compare only between sites with like neighbours, and to about 0.03 electron. A positive imbalance makes Vzz more positive, but uneven p orbitals, which aren't counted, often outweigh it.", "The gradient at Ir is less sure than the known error says.", "At Y and Ta, a coarser mesh of k-points may change the gradient by up to a quarter, or by 0.04 × 10²¹ V/m² where it is small.", "Where the asymmetry is near 1, Vzz's sign and axis say little."]}, "run_times": {"this_property": ["r²SCAN single point with electric field gradients (6 atoms, 15×15×15 k-mesh): 4.8 min on 4 vCPUs (Intel Xeon).", "r²SCAN single point with electric field gradients on a coarser k-mesh as a check (6 atoms, 1,536 k-points): 88 s on 4 vCPUs (Intel Xeon).", "r²SCAN single point (6 atoms, 9×9×9 k-mesh): 20 s on 4 vCPUs (AMD EPYC).", "Together these used 26 vCPU-minutes."]}}